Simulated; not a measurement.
{"formula": "Cs2CuCdCl6", "space_group": "I4/mmm", "property": "magnetic ordering temperature, exchange couplings and magnons", "method": {"name": "r²SCAN+U+rVV10 (U = 3 eV on Cu) fit to collinear orders' energies, with a classical Monte Carlo", "program": "The DFT code and UppASD 6.0.2", "known_error": "Our tests had too few crystals with such spins to give its error."}, "notes": ["The couplings are from the energies of collinear orders, with the relaxed crystal held. 10 runs were made, in cells of up to 40 atoms. The k-meshes have 12 to 36 points.", "The Curie–Weiss temperature is much rougher than an ordering temperature, and can have the wrong sign where couplings compete.", "With the same couplings, quantum spins S would have mean-field and Curie–Weiss temperatures (S + 1)/S times as large as these classical ones.", "With a U the couplings and magnons may still be too strong. Classical spins order too low, which can hide that in the temperature.", "The remaining notes are on the crystal's structure and ground state.", "In our tests on five chlorides and bromides, the gap in r²SCAN with a U was up to 1.5 eV too narrow.", "r²SCAN+U+rVV10 can choose the wrong magnetic order, or give one to a crystal that really has none."], "caution": "Some of these results are doubtful; see the notes after them.", "structure": {"cell": {"a": 7.109, "c": 10.62}, "sites": [["Cs", "4d", 0, 0.5, 0.25], ["Cu", "2a", 0, 0, 0], ["Cd", "2b", 0, 0, 0.5], ["Cl", "4e", 0, 0, 0.2681], ["Cl", "8h", 0.2295, 0.2295, 0]], "relaxed_in": "r²SCAN+U+rVV10 (U = 3 eV on Cu)", "starting_structure": "a calculated one from the Alexandria database"}, "values": {"neel_temperature_K": null}, "ground_state": {"method": "r²SCAN+U+rVV10", "program": "dft", "energy_above_hull_meV_per_atom": 17, "magnetic_order": "antiferromagnetic"}, "notes_on_the_results": {"notes": ["The fit is too poor for any of the figures below to be given as a value. Such a misfit comes from couplings of more than two spins, from orbitals that are filled differently in different orders, or from longer couplings than could be fitted.", "They are fitted to E = −Σ J e·e over pairs of unit vectors, so a positive J favours parallel spins. There are 2 couplings, out to 7.3 Å, which take in those of longer bonds. The fit misses the energies by 0.72 meV per spin, where those energies span 7.4 meV per spin. The spins are Cu 1.0 μB, by the orders' net moments.", "The chief couplings in meV, each with the first atom's number of such neighbours and how their spins lie: Cu–Cu −1.62 (4 at 7.11 Å, opposed), +0.26 (8 at 7.31 Å, half opposed).", "All of one atom's couplings add up to: Cu +6.48 meV. In such a sum each counts as positive where it favours this order. In the model, parallel spins lie 5.4 meV per spin above this order, with the structure held.", "In the model this order is stable against every small turn, so no spiral, canting or other order lies lower.", "In a classical Monte Carlo (UppASD) it orders at 11 K, against 25 K in mean field. In one direction its order has next to no stiffness, since its layers or chains are hardly coupled or since couplings cancel, and a lone layer or chain of such spins never quite orders. So the Monte Carlo's figure is only an estimate: the temperature at which the order spreads across the finite sample that was simulated, or across one of its layers. Whether and where the real crystal orders would depend on its anisotropy and on quantum fluctuations, which are left out. The Curie–Weiss temperature is −17 K for these classical spins.", "Magnons, by UppASD's linear spin-wave theory without anisotropy: their band is 15 meV wide, and long waves travel at 9.8 km/s in the fastest direction. The long waves' speed in the slowest direction couldn't be settled."]}, "run_times": {"this_property": ["r²SCAN+U+rVV10 single point, 10 runs (spin-polarised): from 10 s (20 atoms, 32 k-points) to 32 s (40 atoms, 12 k-points) on 16 vCPUs (Intel Xeon), summing to 3.2 min.", "UppASD, classical Heisenberg Monte Carlo temperature scan with the model's ground state and spin waves (2 spins and 12 couplings per cell, supercells of some thousands of spins): 34 s on 16 vCPUs (AMD EPYC).", "Together these used 60 vCPU-minutes."]}}